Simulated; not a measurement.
{"formula": "Sb", "space_group": "R-3m", "property": "Seebeck coefficient against doping and temperature", "of": {"carriers": "electrons"}, "method": {"name": "Boltzmann equation at a constant relaxation time, on HSE06's bands with spin–orbit coupling, as our own script fitted them to its levels and r²SCAN's", "program": "The DFT code and BoltzTraP2 26.3.1", "known_error": "In our tests on five undoped semimetals at 300 K, it had the wrong sign in two, and missed the measured coefficients by 8 to 79 μV/K, while it gave another, Fe₂VAl, a false gap of about 1 eV. Our only test on a doped crystal whose bands overlap by over 0.1 eV in r²SCAN was Cu₃SbSe₄, which is really a semiconductor, and there it missed measured coefficients by up to 370 μV/K."}, "notes": ["BoltzTraP2 interpolated the bands from 575 k-points that symmetry leaves distinct, and misses further points near the edges by about 57 meV.", "Each mass is that of one parabolic band with as many electrons and the same conductivity or Seebeck coefficient. Those are of the electrons alone, and count the undoped crystal's own among them.", "The values without an axis are for grains of all orientations side by side.", "While one sign of carrier conducts, the coefficient depends on how the relaxation time changes with energy, and not on its length. The second set of values has scattering in proportion to the density of states, which in doped crystals missed measurements by more, nearly always falling short, and sometimes had the wrong sign. Among undoped semimetals it had the measured sign in CoSi, NbP, NbAs and TaAs, but on r²SCAN's bands not in Fe₂VAl.", "Doping only moves the Fermi level in the static crystal's bands, which is crude at 10²¹ per cm³. Phonon drag and polarons are left out, and whether the crystal can be so doped or so heated isn't calculated."], "caution": "Some of these results are doubtful; see the notes after them.", "structure": {"cell": {"a": 4.328, "c": 11.342}, "sites": [["Sb", "6c", 0, 0, 0.2333]], "relaxed_in": "r²SCAN+rVV10", "starting_structure": "a measured one from the Crystallography Open Database"}, "values": {"seebeck_coefficient_microvolt_per_K": null}, "ground_state": {"method": "r²SCAN+rVV10", "program": "dft", "energy_above_hull_meV_per_atom": 0, "magnetic_order": "none"}, "notes_on_the_results": {"notes": ["The interpolation misses further points near the edges by about 57 meV, which is more than our check allows. So the figures are only a guide, and aren't counted as this crystal's values.", "The bands are r²SCAN's, corrected by a fit to HSE06's own levels at 87 k-points. Near the edges the fit misses a point that is left out of it by about 13 meV, on average.", "The bands have an overlap of 0.29 eV, against an overlap of 0.27 eV in r²SCAN with spin–orbit coupling. A narrow gap or an overlap can change much with the method, and these results with it.", "Within 0.3 eV of their bottom, the conduction bands have minima at the zone-boundary point k = (0.5, 0, 0.5) (3 valleys), at the zone-boundary point k = (0, 0, 1.5) (one valley, 0.21 eV higher) and at a point near k = (0.06, 0.04, 1.27) (9 valleys, 0.27 eV higher). Here k is in the reciprocal axes of the conventional cell. Valleys with a barrier of under 15 meV between them count as one.", "If the real crystal has a gap, even HSE06 may leave it too narrow or closed, since the structure was relaxed without one, which can move the bonds that set it.", "The undoped crystal's own electrons and holes change the coefficient by 10 μV/K or more up to 10²⁰ per cm³ at 300 K, up to 10²⁰ at 600 K and up to 10²⁰ at 900 K, and the second set's often at heavier doping and lower temperature too. Those values, of which some even have their sign reversed, hang on the overlap, and on giving electrons and holes the same relaxation time.", "The undoped values hang on the overlap, and the coefficient above all on the assumption that electrons and holes have the same relaxation time. At 900 K the two sets disagree even in its sign, so the bands alone don't settle it.", "The highest power factor is sought among the dopings of 10¹⁷ to 10²¹ per cm³ that give the coefficient the carriers' own sign, and leave the Fermi level within 0.5 eV of the overlap. At 300, 600 and 900 K it is still rising at one of those limits. At 300 K its coefficient is under 100 μV/K in size, so the carriers' own conduction of heat would leave a poor thermoelectric."]}, "run_times": {"this_property": ["r²SCAN single point, 3 runs (2 atoms): from 1 s (162 k-points) to 8 s (15×15×15 k-mesh) on 4 vCPUs (AMD EPYC), summing to 11 s.", "r²SCAN single point with band energies, 4 runs (2 atoms, 9×9×9 k-mesh): from 3 s (bands at 46 k-points) to 19 s (bands at 1,315 k-points) on 4 vCPUs (AMD EPYC), summing to 32 s.", "r²SCAN+SOC single point with band energies, 3 runs (2 atoms, 1,024 k-points): from 24 s (bands at 19 k-points) to 28 s (bands at 85 k-points) on 4 vCPUs, summing to 77 s.", "r²SCAN+SOC single point with band energies, 2 runs (2 atoms, 1,024 k-points): 18 s (bands at 283 k-points) and 19 s (bands at 272 k-points) on 16 vCPUs (Intel Xeon).", "Gaussian-process model of a hybrid's correction to the bands, 4 runs: 1 to 2 s each on 4 vCPUs (AMD EPYC), summing to 5 s.", "HSE06+SOC single point with band energies, 3 runs (2 atoms, 5×5×5 k-mesh, light settings): from 3.2 min (bands at 28 k-points) to 3.6 min (bands at 20 k-points) on 16 vCPUs (AMD EPYC), summing to 10 min.", "BoltzTraP2, band interpolation and Boltzmann transport (2 atoms, 5 bands, 575 irreducible k-points): 9 s on 4 vCPUs (AMD EPYC).", "BoltzTraP2, band interpolation and search for valleys (2 atoms, 5 bands, 575 irreducible k-points): 7 s on 4 vCPUs (AMD EPYC).", "Together these used 3.0 vCPU-hours."]}}